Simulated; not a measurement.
{"property": "adsorption energy", "adsorbate": "SiMe3(OEt)", "adsorbate_name": "ethoxytrimethylsilane", "adsorbate_formula": "C5H14OSi", "surface": "TiN(111), with a full layer of O in the places of the next N", "series": ["Adsorption of trimethylsilyl compounds, Me3SiX, on TiN(111), with a full layer of O in the places of the next N, changing the group X", "Adsorption of SiMe3(OEt) on TiN(111), changing how the surface is ended"], "definition": "The energy of the slab with one adsorbate, less those of the relaxed clean slab and the free adsorbate, so that a negative one means binding. It has no zero-point, thermal or spin–orbit term.", "method": "Plane-wave PAW DFT, with a dipole correction and Gaussian smearing of 0.2 eV, extrapolated to none. r²SCAN+rVV10 relaxed the slabs at a cutoff of 570 eV with a shifted 2×2 mesh, and their energies are single points with a shifted 3×3 mesh. rev-vdW-DF2 and vdW-DF2 each relaxed the lowest structure and its references again, with no search of its own (so a looser form may be lower in it) and with the slab scaled to its own lattice, at 510 eV (570 for vdW-DF2). The free adsorbate is in a box, at Γ with 0.01 eV of smearing, relaxed from a conformer that the learned potential OrbMol chose. The DFT code's cutoffs are the middle of a smooth edge, and its single points have its search for lower electronic states. The slab's runs have no spin.", "slab": "The slab was cut from the bulk crystal, with 7 atomic layers, of which 4 are Ti. The lowest 3 are held at the bulk's places. A held layer of O covers its back. Its cell has 48 Ti, 36 N and 24 O, and one adsorbate on one side, which is 1.08 per nm².", "search": "The learned potential PET-MAD with D3 and another learned potential proposed poses from 240 starts and 48 further moves. DFT took a few steps in 10 trials, and went on to relax 5. The search was for the whole molecule, and didn't look for its reactions, whose products may lie much lower. Starts were put in contact, so a barrier may lie between the gas and a structure here.", "known_errors": "This sort of face wasn't checked against measurements. On others r²SCAN+rVV10 mostly bound small adsorbates too strongly, with mean errors of 23% for atoms, radicals and CO on bare metals, 31% for other molecules there and 41% on bare conducting compounds. Against the RPA on its own structures, on Cu, Ru, Mo and TiN, r²SCAN+rVV10 bound molecules more strongly by 0.42 eV on average (44%, in 38 cases), and atoms and radicals by 0.45 eV (12%, in 17). rev-vdW-DF2 did so by 21% and 13%. In 70 random cases, two searches that were at least as thorough as this one differed by over 0.05 eV in five (by up to 1.2 eV, or about 50%), and in a sixth only one of them found a minimum with the molecule whole. So a lower structure is missed in a few per cent or more. In 25 cases, 1.3 to 2 times the area moved the energy by 0.02 eV on average (1%), and 0.19 at most. On ten metallic faces two more held layers moved CO's and O's energies by 0.06 eV on average (2%), and by 0.13 at most.", "notes": ["The full, ordered layer is an idealised ending."], "adsorption_energy_eV": {"r²SCAN+rVV10": -1.0, "rev-vdW-DF2": -0.87, "vdW-DF2": -1.48}, "agreement": "The 3 functionals agree on the sign. They span 0.61 eV, or 61% of r²SCAN+rVV10's value.", "in_r²SCAN+rVV10": {"geometry": {"about": "A bond here is a distance within 0.4 Å of the sum of two covalent radii, or 0.3 Å with H.", "binding": "Its O is bonded to 1 Ti of the surface. Within the slab 3 Ti–N bonds opened.", "bonds_to_the_surface": {"adsorbate O (which had bonds to 1 C and 1 Si) to surface Ti (which had 3 N and 3 O among its neighbours)": {"ang": [2.0], "bond_index_ICOBI": [0.48]}}, "height_of_its_lowest_O_over_the_outermost_O_ang": 2.46, "its_most_changed_bonds_free_and_adsorbed_ang": {"Si–O": [[1.654, 1.739]], "C–O": [[1.419, 1.476]], "Si–C": [[1.868, 1.849], [1.868, 1.849], [1.858, 1.864]]}, "angles_free_and_adsorbed_deg": {"at its bonded O": [[123.1], [124.1]]}, "largest_move_in_the_slab_but_for_H_ang": {"Ti": 1.43}, "shortest_distance_to_its_periodic_images_ang": 4.63}, "parts_of_the_energy_eV": {"straining_the_slab": 1.44, "straining_the_adsorbate": 0.26, "between_its_periodic_images_without_the_slab": -0.01, "joining_the_two_in_those_shapes": -2.69}, "rVV10's_term_within_the_whole_eV": -0.42, "bader_charges_e": {"net_on_the_adsorbate's_atoms": 0.15, "at_its_closest_bonds_before_and_after": {"adsorbate O (which had bonds to 1 C and 1 Si)": [-1.42, -1.36], "surface Ti (which had 3 N and 3 O among its neighbours)": [2.09, 2.2]}}, "dipole_of_the_free_adsorbate_debye": 0.93, "work_function_clean_and_covered_eV": [5.64, 2.99], "d_band_centre_of_the_clean_site_from_the_fermi_level_eV": {"Ti": 0.69}, "other_relaxed_structures": [{"binding": "Its O is bonded to 1 Ti of the surface. Within the slab 3 Ti–N bonds opened.", "closest_bonds": ["adsorbate O (which had bonds to 1 C and 1 Si) to surface Ti (which had 3 N and 3 O among its neighbours), 2.01 Å"], "energy_from_the_same_zero_eV": -0.97}, {"binding": "No atom of it is within bonding distance of the surface, and it has no ordinary hydrogen bond.", "energy_from_the_same_zero_eV": -0.55}], "structure": {"about": "In Å, from the slab's nearest atom, with z along the outward normal.", "cell_ang": [[10.347, 0.0, 0.0], [-5.174, 8.961, 0.0], [0.0, 0.0, 33.0]], "adsorbate": ["Si -0.67 1.23 3.02", "C -2.44 1.31 2.49", "H -3.04 1.71 3.31", "H -2.58 1.96 1.63", "H -2.84 0.33 2.23", "C 0.25 2.82 2.80", "H 0.19 3.17 1.77", "H 1.31 2.73 3.06", "H -0.19 3.59 3.44", "C -0.53 0.55 4.75", "H -1.06 -0.40 4.86", "H 0.50 0.41 5.09", "H -1.00 1.26 5.43", "C 2.41 -0.36 2.75", "C 1.06 -0.96 2.48", "O 0.10 0.05 2.00", "H 2.81 0.13 1.86", "H 2.37 0.36 3.57", "H 3.10 -1.16 3.03", "H 1.12 -1.72 1.69", "H 0.61 -1.43 3.35"], "nearest_atoms_of_the_slab": ["Ti 0.00 0.00 0.00", "O 1.77 -0.01 -0.38", "O -3.45 2.99 -0.50", "O 1.73 -2.99 -0.48", "O -0.88 1.53 -0.35", "O 1.73 2.98 -0.49", "O -3.45 -0.01 -0.49", "O -0.86 4.48 -0.50", "O -0.88 -1.54 -0.36", "O 4.32 1.49 -0.50", "Ti -2.57 1.46 -1.53", "O 4.32 -1.50 -0.50", "Ti 0.03 2.96 -1.54", "Ti 2.56 -1.50 -1.54", "Ti 0.03 -2.97 -1.53", "Ti 2.56 1.50 -1.53", "N -1.76 -0.01 -2.71", "N 0.89 -1.54 -2.71", "N 0.89 1.52 -2.71"]}}, "as_the_other_functionals_relaxed_it": {"rev-vdW-DF2": {"lattice_longer_by_percent": 0.1, "bond_from_its_O_to_Ti_ang": 2.01}, "vdW-DF2": {"lattice_longer_by_percent": 2.5, "bond_from_its_O_to_Ti_ang": 2.06}}, "orbital_levels_from_the_vacuum_eV": {"about": "An empty level within 1.2 eV of the vacuum is left out.", "r²SCAN+rVV10": {"free_adsorbate": {"highest_filled": -6.39}}}, "runs_below": "They are those on the slab with its adsorbate, and any that ran out of memory. The references' had like inputs, and are left out with their warnings. The first steps were stopped after six on purpose, which the DFT code can call a failure.", "run_times": ["run in the DFT code that needed more memory, 2 runs: 29 to 460 s each on 8 vCPUs (AMD EPYC).", "relaxations with a learned potential, and not DFT (129 atoms): 46 s on one shared H100.", "search for poses with the learned potential PET-MAD-S 1.6.0 and D3 (129 atoms): 973 s on 16 vCPUs (Intel Xeon).", "r²SCAN+rVV10 first steps from several poses in the DFT code, 3 runs (129 atoms): 414 to 1,914 s each on 8 vCPUs (AMD EPYC, Intel Xeon).", "r²SCAN+rVV10 relaxation, 5 runs (129 atoms): 100 to 2,198 s each on 8 vCPUs (AMD EPYC, Intel Xeon).", "r²SCAN+rVV10 single point, 4 runs (129 atoms): 238 to 761 s each on 16 vCPUs (AMD EPYC, Intel Xeon).", "rev-vdW-DF2 relaxation (129 atoms): 503 s on 8 vCPUs (AMD EPYC).", "rev-vdW-DF2 single point (129 atoms): 170 s on 16 vCPUs (AMD EPYC).", "vdW-DF2 relaxation (129 atoms): 848 s on 8 vCPUs (AMD EPYC).", "vdW-DF2 single point (129 atoms): 148 s on 16 vCPUs (AMD EPYC)."]}